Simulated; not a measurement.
{"formula": "MnPt4", "space_group": "I4/m", "property": "magnetic ground state among collinear orders", "method": {"name": "r²SCAN", "program": "dft", "known_error": "On metals of V to Ni other than oxides and halides in our tests, it told rightly whether a magnet has a net moment or is an antiferromagnet in 82 of 96, made strong magnets' net moments 14% too large on average, and gave moments to 13 of 22 that have no magnetic order. Its competing phases and elements may have used one too. Put on one zero, their energies agreed within 0.13 meV per atom in nine of ten, but about one magnetic run in fifty ended in another state."}, "notes": ["The moments are spins alone, and a site's is that within a sphere whose radius is about 0.4 of its atom's shortest bond.", "The values with spin–orbit coupling rest on a further run, with no atom moved and the spins started along c. All the others leave it out.", "r²SCAN can give a metal moments that are too large, or that the real one lacks, and can choose the wrong order."], "caution": "Some of these results are doubtful; see the notes after them.", "values": {"magnetic_order": "antiferromagnetic", "kind_of_order_is_decided_in_this_method": true, "net_moment_μB_per_formula_unit": 0.0, "site_moments_μB": {"Mn": [4.07, -4.07], "Pt": [0.12, -0.12, 0.04, -0.04]}, "with_spin_orbit": {"sizes_of_spin_moments_μB": {"Mn": 4.05}}, "without_it_on_the_same_k_points": {"sizes_of_spin_moments_μB": {"Mn": 4.07}}, "list_of_orders": [{"order": "the ground state's order (spins opposed in none of the Mn–Mn pairs at 3.95 Å, half at 4.81 Å and all at 6.20 Å)", "energy_meV_per_magnetic_atom": -72}, {"order": "spins opposed in none of the Mn–Mn pairs at 3.95 Å, all at 4.81 Å and none at 6.20 Å", "energy_meV_per_magnetic_atom": -64}, {"order": "spins opposed in all of the Mn–Mn pairs at 3.95 Å, half at 4.81 Å and none at 6.20 Å", "energy_meV_per_magnetic_atom": -52}, {"order": "spins opposed in all of the Mn–Mn pairs at 3.95 Å, half at 4.81 Å and half at 6.20 Å", "energy_meV_per_magnetic_atom": -52}, {"order": "parallel spins", "energy_meV_per_magnetic_atom": 0}]}, "structure": {"cell": {"a": 6.203, "c": 3.928}, "sites": [["Mn", "2a", 0, 0, 0], ["Pt", "8h", 0.1995, 0.3953, 0]], "relaxed_in": "r²SCAN", "starting_structure": "a calculated one from the Alexandria database"}, "ground_state": {"method": "r²SCAN", "program": "dft", "energy_above_hull_meV_per_atom": 68}, "notes_on_the_results": {"notes": ["By their coarse meshes of k-points, the list's energies can be several meV off.", "Spins are parallel out to 3.93 Å, and opposed in half of the Mn–Mn pairs at 4.81 Å and in all at 6.20 Å. The spins form alternating (110) layers, 4.4 Å apart.", "This is the lowest state found from seven collinear starts. The list's distances and energies, per Mn, are from rougher runs with fewer k-points, on the structure relaxed from parallel spins. With the two compared states relaxed and with the full k-points, this state lies 74 meV per Mn below parallel spins. The list leaves out further states, from −44 up."]}}